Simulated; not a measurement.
{"formula": "Na2MgCl4", "space_group": "Pbam", "property": "electric field gradients and quadrupole couplings", "method": {"name": "r²SCAN", "program": "dft", "known_error": "In our tests on 74 crystals, 83 quadrupole couplings of various elements lay typically 10% from the measured ones, and within 25% four times in five, though small ones can be far off."}, "notes": ["The gradients are for atoms at rest. Vzz is the tensor's principal value of largest size. A coupling is the size of eQVzz/h, for the isotope's tabulated quadrupole moment Q (Stone, IAEA, INDC(NDS)-0833, 2021). A site's number counts its element's sites in the structure's order.", "The remaining notes are on the crystal's structure and ground state.", "The gap of a halide in r²SCAN is typically 25 to 35% too narrow, by our tests."], "caution": "Some of these results are doubtful; see the notes after them.", "structure": {"cell": {"a": 6.88, "b": 11.881, "c": 3.799}, "sites": [["Na", "4g", 0.0838, 0.3193, 0], ["Mg", "2b", 0, 0, 0.5], ["Cl", "4g", 0.2373, 0.0443, 0], ["Cl", "4h", 0.1218, 0.8046, 0.5]], "relaxed_in": "r²SCAN", "starting_structure": "a calculated one from the Materials Project"}, "values": {"sites": {"Na": {"Vzz_1e21_V_per_m2": -0.48, "asymmetry": 0.94, "isotope": "23Na", "quadrupole_coupling_size_MHz": 1.21, "highest_NQR_line_MHz": 0.689}, "Mg": {"Vzz_1e21_V_per_m2": -0.81, "asymmetry": 0.54, "isotope": "25Mg", "quadrupole_coupling_size_MHz": 3.92, "highest_NQR_line_MHz": 1.12}, "Cl1": {"Vzz_1e21_V_per_m2": -4.33, "asymmetry": 0.34, "Vzz_axis": "at 89° to its shortest bond (to Mg)", "isotope": "35Cl", "quadrupole_coupling_size_MHz": 8.55, "highest_NQR_line_MHz": 4.35}, "Cl2": {"Vzz_1e21_V_per_m2": 3.06, "asymmetry": 0.26, "Vzz_axis": "towards a neighbouring Mg", "isotope": "35Cl", "quadrupole_coupling_size_MHz": 6.05, "highest_NQR_line_MHz": 3.06}}}, "ground_state": {"method": "r²SCAN", "program": "dft", "energy_above_hull_meV_per_atom": 8, "magnetic_order": "none"}, "notes_on_the_results": {"notes": ["By Löwdin's projections, Cl1's p orbital along the axis of Vzz holds 1.95 electrons, and the two across it 1.91 each on average; Cl2's p orbital along the axis of Vzz holds 1.90 electrons, and the two across it 1.94 each on average. These counts move charge from anions to cations, so they compare only between sites with like neighbours, and to about 0.03 electron. In our tests an imbalance of under 0.2 electron followed the gradient poorly.", "Where the asymmetry is near 1, Vzz's sign and axis say little.", "The remaining notes are on the crystal's structure and ground state.", "Learned potentials relaxed some other structures of this formula and put them higher, and DFT didn't calculate them, so one may still be lower."]}, "run_times": {"this_property": ["r²SCAN single point with electric field gradients (14 atoms, 120 k-points): 13 s on 4 vCPUs (AMD EPYC).", "r²SCAN single point (14 atoms, 120 k-points): 20 s on 4 vCPUs (AMD EPYC).", "Together these used 2.2 vCPU-minutes."]}}